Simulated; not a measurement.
{"formula": "Rb3CaMg2F9", "space_group": "P-3m1", "property": "electric field gradients and quadrupole couplings", "method": {"name": "r²SCAN", "program": "dft", "known_error": "In our tests on 74 crystals, 83 quadrupole couplings of various elements lay typically 10% from the measured ones, and within 25% four times in five, though small ones can be far off."}, "notes": ["The gradients are for atoms at rest. Vzz is the tensor's principal value of largest size. A coupling is the size of eQVzz/h, for the isotope's tabulated quadrupole moment Q (Stone, IAEA, INDC(NDS)-0833, 2021). A site's number counts its element's sites in the structure's order.", "The remaining notes are on the crystal's structure and ground state.", "The gap of a halide in r²SCAN is typically 25 to 35% too narrow, by our tests."], "values": {"sites": {"Rb1": {"Vzz_1e21_V_per_m2": 1.23, "asymmetry": 0.0, "isotope": "87Rb", "quadrupole_coupling_size_MHz": 3.96, "highest_NQR_line_MHz": 1.98}, "Rb2": {"Vzz_1e21_V_per_m2": -0.38, "asymmetry": 0.0, "isotope": "87Rb", "quadrupole_coupling_size_MHz": 1.23, "highest_NQR_line_MHz": 0.614}, "Ca": {"Vzz_1e21_V_per_m2": -0.68, "asymmetry": 0.0, "isotope": "43Ca", "quadrupole_coupling_size_MHz": 0.673, "highest_NQR_line_MHz": 0.144}, "Mg": {"Vzz_1e21_V_per_m2": 0.081, "asymmetry": 0.0, "Vzz_axis": "along c", "isotope": "25Mg", "quadrupole_coupling_size_MHz": 0.392, "highest_NQR_line_MHz": 0.118}, "F1": {"Vzz_1e21_V_per_m2": 5.21, "asymmetry": 0.02}, "F2": {"Vzz_1e21_V_per_m2": 2.96, "asymmetry": 0.04}}}, "structure": {"cell": {"a": 5.902, "c": 7.256}, "sites": [["Rb", "1a", 0, 0, 0], ["Rb", "2d", "1/3", "2/3", 0.331], ["Ca", "1b", 0, 0, 0.5], ["Mg", "2d", "1/3", "2/3", 0.8446], ["F", "3e", 0.5, 0, 0], ["F", "6i", 0.176, 0.824, 0.6818]], "relaxed_in": "r²SCAN", "starting_structure": "a calculated one from the Alexandria database"}, "ground_state": {"method": "r²SCAN", "program": "dft", "energy_above_hull_meV_per_atom": 3, "magnetic_order": "none"}, "run_times": {"this_property": ["r²SCAN single point with electric field gradients (15 atoms, 240 k-points): 12 s on 4 vCPUs (Intel Xeon)."]}}